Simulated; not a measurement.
{"formula": "CsNdZnTe3", "space_group": "Cmcm", "property": "band gap under pressure", "method": {"name": "r²SCAN+rVV10, from cells of slightly less and more volume with the shape and atoms relaxed, at 0 K", "program": "our DFT code", "known_error": "In our tests of r²SCAN on nine mostly stiff crystals without moments, the gap's dE/d ln V was on average 1.0 eV from the measured one and its dE/dP 7 meV per GPa, though a soft crystal's error per GPa can be many times that; none of those tests used our PAW files with 4f in the core."}, "notes": ["With 4f held in the core, the band edges are those of the other electrons, and the real crystal may have a 4f level between them.", "The slopes leave out spin–orbit coupling, which can change them.", "The remaining notes are on the crystal's structure and ground state.", "Nd is calculated as trivalent, with its 4f electrons held in the core, so their moment and levels are left out. Its PAW file is pslibrary's, regenerated with an added f projector that was set by agreement with VASP.", "The gap in r²SCAN+rVV10 is typically 20 to 30% too narrow, by our tests.", "With spin–orbit coupling a gap in r²SCAN+rVV10 is usually too narrow, so it needn't be nearer the real one than the gap without.", "The ground state's values with spin–orbit coupling are our DFT code's without it, plus the changes that VASP finds in r²SCAN, since our DFT code can't add it with our PAW files that hold 4f electrons in the core."], "caution": "The crystal's structure or ground state is in some doubt; see the notes after the results.", "values": {"gap_slope_with_pressure_meV_per_GPa": -112, "gap_slope_with_log_volume_eV": 2.25, "least_direct_gap_slope_with_log_volume_eV": 1.07, "hydrostatic_bulk_modulus_GPa": 20.1}, "structure": {"cell": {"a": 4.471, "b": 16.694, "c": 11.918}, "sites": [["Cs", "4c", 0, 0.2574, 0.25], ["Nd", "4a", 0, 0, 0], ["Zn", "4c", 0, 0.5407, 0.25], ["Te", "4c", 0, 0.9418, 0.25], ["Te", "8f", 0, 0.3736, 0.5635]], "relaxed_in": "r²SCAN+rVV10", "starting_structure": "a measured one from the Crystallography Open Database"}, "ground_state": {"method": "r²SCAN+rVV10", "program": "our DFT code", "energy_above_hull_meV_per_atom": 0, "band_gap_eV": 1.63, "band_gap_with_spin_orbit_eV": 1.41, "magnetic_order_without_4f_moments": "none"}, "notes_on_the_results": {"notes": ["With 2% less and more volume (steps of 0.02 in ln V), and the shape and atoms relaxed, the pressure changes by +0.42 and −0.38 GPa, which is a bulk modulus of 20.1 GPa. Each 1% of volume changes a by 0.21%, b by 0.60% and c by 0.19%.", "The r²SCAN+rVV10 gap changes by −47 meV when squeezed and by +43 meV when stretched, so dE/d ln V is 2.25 eV and dE/dP is −112.0 meV per GPa.", "The least direct gap changes by −22 meV when squeezed and by +20 meV when stretched, so its dE/d ln V is 1.07 eV and its dE/dP is −53.3 meV per GPa.", "The remaining notes are on the crystal's structure and ground state.", "The ground state's band edges weren't searched for again with spin–orbit coupling, so its gap with that may be too wide."]}, "run_times": {"this_property": ["Our DFT code, r²SCAN+rVV10 relaxation in a fixed cell, 6 runs (12 atoms, 120 k-points): from 10 s (1 step) to 31 s (4 steps) on 16 vCPUs (AMD EPYC), summing to 2.1 min.", "Our DFT code, r²SCAN+rVV10 single point with band energies, 2 runs (12 atoms, 24 k-points, bands at 54 k-points): 13 s each on 16 vCPUs (AMD EPYC).", "Our DFT code, r²SCAN+rVV10 single point with band energies (12 atoms, 24 k-points, bands at 21 k-points): 18 s on 4 vCPUs (AMD EPYC).", "Together these used 42 vCPU-minutes."]}}